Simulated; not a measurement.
{"formula": "GaAlN2", "space_group": "P-4m2", "property": "point defect", "of": {"defect": "Ga on Al's site"}, "method": {"name": "r²SCAN supercell at one k-point, searched from several starting structures in PBEsol, corrected for its size, and set against HSE06's band edges", "program": "VASP 6.6.1, with our DFT code for the band edges and the permittivity, and pydefect 0.10.1 for the correction"}, "notes": ["Charges from +2 to −2 were calculated, in a supercell of 72 atoms whose images lie 9.9 Å apart. There, at one mean-value k-point, away from Γ, VASP relaxed 15 defect structures with PBEsol, and then, with r²SCAN, the best at each charge that the defect held. A relaxation stops, often at its first step in the second functional, once it is predicted to gain under 4 meV more in the first or 8 meV in the second, and that gain is counted. One that runs out of steps may have up to 50 meV left. The size correction (after Kumagai and Oba) uses a static permittivity of 8.8 to 8.9 by axis.", "N₂ is taken as no richer than at 1000 K and 1 bar, and all else is at 0 K.", "An electron that might trap itself beside it wasn't sought. Only the nearest neighbours are listed, so longer bonds may be left out. HSE06 often makes so wide a gap too narrow, by a few tenths of an eV or, in the widest, by over 2 eV, so levels may lie further from one edge or both than is given, and one just inside the true gap may be missed. The edges' error also passes into the formation energies of charged states, and of those with a shallow or localised carrier.", "The remaining notes are on the crystal's structure and ground state.", "The gap in r²SCAN is typically 20 to 30% too narrow, by our tests."], "caution": "Some of these results are doubtful; see the notes after them.", "structure": {"cell": {"a": 3.139, "c": 4.423}, "sites": [["Ga", "1a", 0, 0, 0], ["Al", "1c", 0.5, 0.5, 0.5], ["N", "2g", 0, 0.5, 0.2609]], "relaxed_in": "r²SCAN", "starting_structure": "a calculated one from the Open Quantum Materials Database"}, "values": {"host_band_gap_eV": 4.17, "stable_charges": [0], "transition_levels": [], "formation_energy_with_fermi_level_at_valence_band_top_eV": {"0": 0.05}, "formation_energy_with_fermi_level_in_mid_gap_eV": 0.05, "growth_for_these_energies": {"favours_the_defect": "most", "chemical_potentials_from_elements_at_0_K_eV": {"Ga": 0.0, "Al": -1.96}, "in_equilibrium_with": ["the phases into which the crystal would decompose, in its place", "solid AlN from the Materials Project", "solid GaN from the Materials Project"]}}, "ground_state": {"method": "r²SCAN", "program": "our DFT code", "energy_above_hull_meV_per_atom": 16, "magnetic_order": "none"}, "notes_on_the_results": {"notes": ["Aligned by the mean electrostatic potential, HSE06's valence-band top lies 0.62 eV below r²SCAN's, and its conduction-band bottom 0.18 eV above r²SCAN's, whose gap is 3.37 eV with the supercell's settings. Unless it is said below, a deep level stays put while those edges move, so its depth changes by that edge's shift.", "The defect is neutral at every Fermi level, with no level in the gap.", "At a charge of 0, it has 4 N at 1.96 Å, where Al had 4 N at 1.89 Å.", "These energies put the crystal 16 meV per atom above its competing phases of other formulas, which is within the functional's error, so it is taken as level with them, which narrows the chemical potentials' range or fixes them.", "With the Fermi level at the valence-band top, the formation energy is 2.08 eV at a charge of +2. By these runs that charge is never stable, and in a larger cell the defect may not keep it.", "The remaining notes are on the crystal's structure and ground state.", "Another structure of this formula, one from the Materials Project in space group P3m1, lies 8 meV per atom below the crystal."], "on_the_method": {"known_error": "This sort of defect wasn't checked systematically, but donors' levels deeper than 0.1 eV were 0.4 eV from measured ones on average, and anion vacancies' 0.6 eV; formation energies were 0.5 eV off for Schottky and Frenkel pairs, nearly all in halides, and a like calculation of neutral oxygen vacancies was 0.8 eV off."}}, "run_times": {"this_property": ["Our DFT code, r²SCAN single point (4 atoms, 192 k-points): 4 s on 4 vCPUs (Intel Xeon).", "Our DFT code, HSE06 single point with band energies (4 atoms, 108 k-points, bands at 1 k-point): 6 s on 16 vCPUs (Intel Xeon).", "Our DFT code, r²SCAN single point with band energies (4 atoms, 567 k-points, bands at 4 k-points): 5 s on 4 vCPUs (Intel Xeon).", "Our DFT code, r²SCAN DFPT Γ-point phonons, permittivity and Born charges with their ground state (4 atoms, 192 k-points, further k-points of its own for the field's response): 11 s on 4 vCPUs (AMD EPYC).", "pydefect, finite-size charge corrections, 14 runs: 2 s each on 4 vCPUs (AMD EPYC), summing to 28 s.", "Its runs, timed or not, include those on the perfect crystal, and any on an element, but not those behind its hull of competing phases."]}}